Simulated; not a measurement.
{"formula": "Y2PdZn4Ga3", "space_group": "P-4m2", "property": "electric field gradients and quadrupole couplings", "method": {"name": "r²SCAN", "program": "our DFT code", "known_error": "In our tests on 74 crystals, 83 quadrupole couplings of various elements lay typically 10% from the measured ones, and within 25% four times in five, though small ones can be far off."}, "notes": ["The gradients are for atoms at rest. Vzz is the tensor's principal value of largest size. A coupling is the size of eQVzz/h, for the isotope's tabulated quadrupole moment Q (Stone, IAEA, INDC(NDS)-0833, 2021). A site's number counts its element's sites in the structure's order.", "The gradient at Pd is what is left of large parts that cancel. In our repeats of gradients over 0.3 × 10²¹ V/m² that passed our other checks, our DFT code's and VASP's sizes differed by over a quarter at 3 of 36 sites of Pd and 12 of 55 of Pt.", "At Y, Pd, Zn1, Zn2 and Zn3, a coarser mesh of k-points may change the gradient by up to a quarter, or by 0.04 × 10²¹ V/m² where it is small."], "caution": "Some of these results are doubtful; see the notes after them.", "structure": {"cell": {"a": 4.111, "c": 10.603}, "sites": [["Y", "2g", 0, 0.5, 0.2505], ["Pd", "1a", 0, 0, 0], ["Zn", "1c", 0.5, 0.5, 0.5], ["Zn", "1d", 0, 0, 0.5], ["Zn", "2g", 0, 0.5, 0.863], ["Ga", "1b", 0.5, 0.5, 0], ["Ga", "2g", 0, 0.5, 0.6375]], "relaxed_in": "r²SCAN", "starting_structure": "a calculated one from the Alexandria database"}, "values": {"sites": {"Y": {"Vzz_1e21_V_per_m2": 3.44, "asymmetry": 0.69}, "Pd": {"Vzz_1e21_V_per_m2": -3.21, "asymmetry": 0.0, "isotope": "105Pd", "quadrupole_coupling_size_MHz": 51.2, "highest_NQR_line_MHz": 15.4}, "Zn1": {"Vzz_1e21_V_per_m2": -2.2, "asymmetry": 0.0, "isotope": "67Zn", "quadrupole_coupling_size_MHz": 6.48, "highest_NQR_line_MHz": 1.94}, "Zn2": {"Vzz_1e21_V_per_m2": -1.87, "asymmetry": 0.0, "isotope": "67Zn", "quadrupole_coupling_size_MHz": 5.51, "highest_NQR_line_MHz": 1.65}, "Zn3": {"Vzz_1e21_V_per_m2": -1.68, "asymmetry": 0.9, "isotope": "67Zn", "quadrupole_coupling_size_MHz": 4.96, "highest_NQR_line_MHz": 1.33}, "Ga1": {"Vzz_1e21_V_per_m2": -2.22, "asymmetry": 0.0, "Vzz_axis": "along c", "isotope": "69Ga", "quadrupole_coupling_size_MHz": 9.19, "highest_NQR_line_MHz": 4.6}, "Ga2": {"Vzz_1e21_V_per_m2": 0.87, "asymmetry": 0.03, "Vzz_axis": "along c (towards a neighbouring Zn)", "isotope": "69Ga", "quadrupole_coupling_size_MHz": 3.58, "highest_NQR_line_MHz": 1.79}}}, "ground_state": {"method": "r²SCAN", "program": "our DFT code", "energy_above_hull_meV_per_atom": 53, "magnetic_order": "none"}, "notes_on_the_results": {"notes": ["At Ga1, a coarser mesh of k-points changes the gradient by 12%.", "At Ga2, a coarser mesh of k-points changes the gradient by 17%.", "By Löwdin's projections, Ga1's p orbital along the axis of Vzz holds 1.03 electrons, and the two across it 0.96 each on average; Ga2's p orbital along the axis of Vzz holds 1.08 electrons, and the two across it 1.09 each on average. These counts move charge from anions to cations, so they compare only between sites with like neighbours, and to about 0.03 electron. In our tests an imbalance of under 0.2 electron followed the gradient poorly.", "Where the asymmetry is near 1, Vzz's sign and axis say little."]}, "run_times": {"this_property": ["Our DFT code, r²SCAN single point with electric field gradients (10 atoms, 2,250 k-points): 33 s on 16 vCPUs (Intel Xeon).", "Our DFT code, r²SCAN single point with electric field gradients (10 atoms, 1,014 k-points): 63 s on 4 vCPUs (Intel Xeon).", "Our DFT code, r²SCAN single point (10 atoms, 486 k-points): 48 s on 4 vCPUs (Intel Xeon).", "Together these used 16 vCPU-minutes."]}}